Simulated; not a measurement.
{"fragment": "CHC", "formula": "C2H", "covered_by": "O*, 7 in the cell, or 6.2 a nm²", "face": "Mo(110)", "about": "Part of a network of reactions for the thermal atomic layer deposition of Mo on itself. The slab was cut from the crystal at rev-vdW-DF2's lattice (a = 3.149 Å), and is 6.7 Å thick, with its lowest 50% of atoms held. In rev-vdW-DF2's tests of this slab with Cl, CO and an adatom, a finer k-mesh than the energies' moved an energy of adsorption by up to 0.03 eV (1.5%), a wider cell (where the site was the same) by 0.02 eV (0.8%), and more held layers by 0.02 eV (0.9%), where the percentages are of those energies' mean size. ", "method": "Plane-wave PAW DFT in our DFT code. rev-vdW-DF2 made the structures and vibrations, from starts that learned potentials proposed, and r²SCAN+rVV10, optB88-vdW and RPBE are single points on those structures. optB88-vdW is close kin to rev-vdW-DF2, so their agreement shows little. RPBE has no dispersion, so it binds large fragments too weakly, to the slab and to each other. A star marks what is adsorbed. Energies are electronic, with no zero-point energy unless they say so. PET-MAD ran with D3 dispersion. The slab is Mo64, with its lowest 32 atoms held, in a cell of 1.12 nm² by 22.5 Å, with a dipole correction. Its k-mesh is 2×2 shifted for structures and 3×3 for energies, which are extrapolated from a Gaussian smearing of 0.2 eV. Each energy had a search for lower electronic states. rev-vdW-DF2's also tested for a magnet, and the other methods have spin only where it found one. In a bond or a structure the slab's atoms are marked (s) and the layer's (l), and z is from the slab's highest atom under the layer alone. Atoms count as bonded within 1.22 times the sum of their covalent radii plus 0.1 Å, and hollows of different stacking aren't told apart. Wavenumbers are with the slab held still, so by the reduced mass the stretch of a bond to one of its atoms is too low, by up to about half where that atom is much the lighter. The layer is held still too, so the stretch of a heavy atom's bond to one of its light atoms can be several times too low. The layer's copies are spectators, and whatever the equation names is added to them. Every structure has that same count, which stay whole on the slab but are arranged anew, and its energy is taken against the layer alone, as its own search arranged it, which needn't be the lowest way. What is added can squeeze the spectators into the rest of a small cell, which can cost more than on a wide face at this coverage. Only a metal atom that is added, bare or in a complex, may bond to spectators, and not if one of its ligands is their like. Any other bond to one counts as another species, and so as another step. Whether such a layer would form, or last at a process's temperature, isn't tested here.", "the_layer_alone_in_rev-vdW-DF2": {"copies_by_their_bonds": {"O to 3 Mo": 7}}, "known_errors": ["Against 9 binding energies of H, O and small molecules on Ru, Rh and Ir, derived from measurements, the mean absolute error was 0.33 eV (29% of the mean size) in rev-vdW-DF2, 0.49 (43%) in r²SCAN+rVV10, 0.33 (29%) in optB88-vdW and 0.29 (25%) in RPBE. In rev-vdW-DF2, all of them were too strong. RPBE's error is mostly that of NH₃ and two alkanes, which it binds too weakly or not at all. In rev-vdW-DF2, 7 differences between them of over 0.2 eV (0.61 on average) were 25% off, and 100% had the right sign. So rev-vdW-DF2 missed our pass mark (0.2 eV and 25%, with differences under 50% off and 85% right in sign). Trends between faces are barely tested. No measured case had a halogen, a precursor or a large ligand, or was on Mo or a compound.", "That check is of clean faces. Among spectators only two values were checked, water's binding among O on Ru and CO's barrier to burning among O on Rh (with 0.44 of a layer, against the measured 0.5), and the mean absolute error was 0.18 eV (20% of the mean size) in rev-vdW-DF2, 0.33 (37%) in r²SCAN+rVV10, 0.18 (21%) in optB88-vdW and 0.27 (30%) in RPBE. These are too few for a pass.", "A lower arrangement may exist. A fragment that is no step's reactant has seldom had such a start.", "Of 161 random states and tops on covered faces, a search twice as long from another seed found one lower by over 0.1 eV for 29 (18%), by 1.12 eV at most, and only a higher one for 25. It found one for 1 of the 2 that had none.", "In 14 random cases with no spin in the narrower cells, VASP's r²SCAN+rVV10 gave the saddles' heights over their two ends within 0.008 eV of this program's on average (1.0% of their mean size), and 0.04 eV at worst."], "search": "The learned potential PET-MAD relaxed 72 starts, and then 32 changes to the lowest. Some were set aside, as it bonded to a spectator (2 starts). Another learned potential relaxed the lowest again. DFT relaxed 4 of the proposed structures.", "reaction": "2 CH4(g) → CHC* + 3.5 H2(g)", "its_energy_eV": {"covered": {"rev-vdW-DF2": 1.74, "r²SCAN+rVV10": 1.89, "optB88-vdW": 1.85, "RPBE": 2.49, "range": "0.75 eV, 38% of their mean size (0.15 eV without RPBE)", "signs": "agree"}, "clean": {"rev-vdW-DF2": 1.04, "r²SCAN+rVV10": 1.18, "optB88-vdW": 1.11, "RPBE": 1.72}}, "rise_from_the_clean_face_eV": {"rev-vdW-DF2": 0.69, "r²SCAN+rVV10": 0.71, "optB88-vdW": 0.74, "RPBE": 0.78, "range": "0.09 eV, 12% of their mean size (0.05 eV without RPBE)", "signs": "agree"}, "in_rev-vdW-DF2": {"bonded": "C to 3 Mo (×2)", "bonded_on_the_clean_face": "C to 3 Mo (×2)", "bonds_to_the_slab_Å": {"C1–Mo(s)": [1.97, 2.17, 2.21], "C2–Mo(s)": [2.18, 2.31, 2.33]}, "own_bonds_Å": {"C1–C2": 1.39, "C2–H3": 1.1}, "bader_charge_e": -1.18, "bader_charges_e": {"C1": -0.77, "C2": -0.51, "H3": 0.1}, "work_function_eV": {"the_layer_alone": 5.21, "with_it": 5.14}, "wavenumbers_cm-1": "306 374 459 471 534 736 955 1279 2983", "to_the_nearest_spectators_Å": ["C2–O(l) 2.85", "C1–O(l) 3.15", "C2–O(l) 3.16"], "structure_Å": "C1 0.00 0.00 1.27; C2 1.11 -0.79 1.55; H3 1.40 -1.07 2.57; Mo(s) 1.57 0.80 -0.06; Mo(s) -0.38 -1.72 0.01; Mo(s) -1.28 0.87 0.05; Mo(s) 2.38 -1.71 0.04; O(l) 2.13 -3.42 1.16; O(l) 1.87 2.53 1.10; O(l) -0.63 -3.39 1.15"}, "run_times": ["a search for a fragment's layers with the learned potential PET-MAD (89 atoms): 1,288 s on 16 vCPUs (AMD EPYC).", "anneals by molecular dynamics, and relaxations with a learned potential, and not DFT (71 atoms): 128 s on one shared H100.", "relaxations with a learned potential, and not DFT, 2 runs (71 to 74 atoms): 1 s each on one shared H100.", "rev-vdW-DF2 relaxation of a slab in our DFT code, 8 runs (71 to 74 atoms): 40 to 162 s each on 16 vCPUs (AMD EPYC, Intel Xeon).", "rev-vdW-DF2 single point on a slab in our DFT code, with a search for lower electronic states, 3 runs (71 to 74 atoms): 17 to 420 s each on 16 vCPUs (AMD EPYC).", "a search for a fragment's poses with the learned potential PET-MAD (67 atoms): 67 s on 16 vCPUs (AMD EPYC).", "a search for a fragment's poses among spectators with the learned potential PET-MAD (74 atoms): 174 s on 16 vCPUs (AMD EPYC).", "r²SCAN+rVV10 single point on a slab in our DFT code, with a search for lower electronic states, 2 runs (71 to 74 atoms): 104 to 169 s each on 16 vCPUs (AMD EPYC).", "optB88-vdW single point on a slab in our DFT code, with a search for lower electronic states, 2 runs (71 to 74 atoms): 49 to 80 s each on 16 vCPUs (AMD EPYC, Intel Xeon).", "RPBE single point on a slab in our DFT code, with a search for lower electronic states, 2 runs (71 to 74 atoms): 34 to 94 s each on 16 vCPUs (AMD EPYC, Intel Xeon).", "rev-vdW-DF2 force constants of an adsorbate by finite differences in our DFT code (74 atoms): 360 s on 16 vCPUs (AMD EPYC)."]}